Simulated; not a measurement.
{"formula": "LiTlSnBr6", "space_group": "P-31c", "property": "relaxed structure and formation energy", "method": {"name": "r²SCAN+rVV10", "program": "our DFT code"}, "notes": ["A learned potential took the relaxation's first steps, and DFT finished it. No distortion of lower symmetry was looked for, except any that an order of spins or orbitals brings, so the crystal may be unstable against one.", "The values with spin–orbit coupling rest on a further run, with no atom moved. All the others leave it out. In our tests on six compounds, our DFT code and VASP differed by 0.01 eV per atom on average in the coupling's effect on the formation energy.", "The hull is built from a list of measured and predicted phases of these elements, in the same method. Most of those were relaxed by a learned potential and then loosely by DFT, which in a few left the potential's cell as it was.", "Without spin–orbit coupling, which lowers free atoms of Tl, Pb, Bi and Po, the cohesive energy is too high.", "The formation energy is relative to bcc Li, hcp Tl, grey Sn and solid Br₂.", "Our list of phases has no other structure of this formula, so none was compared.", "Without spin–orbit coupling, the gap in r²SCAN+rVV10 of a halide of Tl or Pb is typically about 10% too narrow."], "values": {"formation_energy_eV_per_atom": -1.001, "energy_above_hull_meV_per_atom": 51, "cohesive_energy_eV_per_atom": 2.82, "band_gap_eV": 1.69, "gap_is_direct": false, "least_direct_gap_eV": 1.81, "density_g_per_cm3": 4.62, "volume_Å3_per_atom": 32.32, "magnetic_order": "none", "formation_energy_with_spin_orbit_eV_per_atom": -0.979, "band_gap_with_spin_orbit_eV": 1.66, "least_direct_gap_with_spin_orbit_eV": 1.77, "dimensions_of_bonding": 3, "is_polar": false, "nearest_neighbours_Å": {"Sn–Br": 2.63, "Li–Br": 2.71, "Tl–Br": 3.24}, "neighbours": {"Li": "6 Br at 2.71 Å [LiBr₆ octahedron, angles 82 to 96°]", "Tl": "6 Br at 3.24 Å [TlBr₆ octahedron, angles 86 to 94°]", "Sn": "6 Br at 2.63 Å [SnBr₆ octahedron, angles 85 to 96°]", "Br": "1 Sn at 2.63 Å, 1 Li at 2.71 Å and 1 Tl at 3.24 Å"}, "shortest_distances_of_other_pairs_Å": {"Li–Sn": 3.99}, "lowest_mixture_of_other_formulas": [{"formula": "Li2SnBr6", "space_group": "P-31m", "share_of_atoms": 0.5, "formation_energy_eV_per_atom": -1.208, "structure_is_by_analogy": true}, {"formula": "Tl2SnBr6", "space_group": "P2_1/c", "share_of_atoms": 0.5, "formation_energy_eV_per_atom": -0.897, "structure_is_from": "Alexandria"}], "energy_above_that_mixture_meV_per_atom": 51}, "structure": {"cell": {"a": 6.912, "c": 14.061}, "sites": [["Li", "2c", "1/3", "2/3", 0.25], ["Tl", "2b", 0, 0, 0], ["Sn", "2d", "2/3", "1/3", 0.25], ["Br", "12i", 0.0095, 0.3739, 0.6415]], "relaxed_in": "r²SCAN+rVV10", "before_relaxation": {"source": "a calculated one from the Alexandria database", "space_group": "P-31c", "cell": {"a": 7.058, "c": 14.512}, "sites": [["Li", "2c", "1/3", "2/3", 0.25], ["Tl", "2b", 0, 0, 0], ["Sn", "2d", "2/3", "1/3", 0.25], ["Br", "12i", 0.0111, 0.3753, 0.644]]}}, "notes_on_the_results": {"notes": ["Through its 6 Br, Li shares edges with 3 Sn, and corners with 6 Tl. Through its 6 Br, Tl shares corners with 6 Li and 6 Sn. Through its 6 Br, Sn shares edges with 3 Li, and corners with 6 Tl.", "No moments survive from a start with parallel spins.", "The band gap is indirect, from a point near k = (0.33, 0.33, 0.33) to Γ. The least direct gap lies at a point near k = (0.33, 0.33, 0.34). Here k is in the reciprocal axes of the conventional cell."], "on_the_method": {"known_error": "On compounds with a large volume per atom in our tests, it missed measured formation enthalpies by 0.06 eV per atom and volumes by 1.7% on average. Its competing phases and elements may have used any of our builds. Put on one zero, their energies agreed within 0.13 meV per atom in nine of ten, but about one magnetic run in fifty ended in another state."}}, "run_times": {"relaxation_and_ground_state": ["The learned potential PET-MAD, first guess at the structure, which DFT may not use (18 atoms): 10 s on 4 vCPUs (AMD EPYC).", "Our DFT code, r²SCAN+rVV10 single point (18 atoms, 32 k-points, spin-polarised): 6 s on 16 vCPUs (AMD EPYC).", "Our DFT code, r²SCAN+rVV10 single point (18 atoms, 12 k-points): 11 s on 4 vCPUs (Intel Xeon).", "Our DFT code, r²SCAN+rVV10 relaxation, 2 runs (18 atoms): 7 s (32 k-points, 7 steps) and 10 s (75 k-points, 2 steps) on 16 vCPUs.", "Our DFT code, r²SCAN+rVV10 single point with band energies, 2 runs (18 atoms, 32 k-points): 12 s (bands at 29 k-points) and 13 s (bands at 10 k-points) on 16 vCPUs (Intel Xeon).", "Our DFT code, r²SCAN+rVV10+SOC single point with band energies (18 atoms, 12 k-points, bands at 9 k-points): 18 s on 16 vCPUs (Intel Xeon).", "Together these used 19 vCPU-minutes."]}}